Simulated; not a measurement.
{"step": "CH3CH2OH* → CH3CHOH* + H*", "covered_by": "acac*, 5 in the cell, or 3.1 a nm²", "abbreviations": {"acac": "acetylacetonate, C5H7O2"}, "face": "Ir(111)", "about": "Part of a network of reactions for the thermal atomic layer deposition of Ir on itself. The slab was cut from the crystal at rev-vdW-DF2's lattice (a = 3.859 Å), and is 11.1 Å thick, with its lowest 67% of atoms held. In rev-vdW-DF2's tests of this slab with Cl, CO and an adatom, a finer k-mesh than the energies' moved an energy of adsorption by up to 0.02 eV (1.0%), a wider cell (where the site was the same) by 0.05 eV (2.3%), and more held layers by 0.06 eV (2.9%), where the percentages are of those energies' mean size.", "method": "Plane-wave PAW DFT in our DFT code. rev-vdW-DF2 made the structures and vibrations, from starts that learned potentials proposed, and r²SCAN+rVV10, optB88-vdW and RPBE are single points on those structures. optB88-vdW is close kin to rev-vdW-DF2, so their agreement shows little. RPBE has no dispersion, so it binds large fragments too weakly, to the slab and to each other. A star marks what is adsorbed. Energies are electronic, with no zero-point energy unless they say so. PET-MAD ran with D3 dispersion. The slab is Ir150, with its lowest 100 atoms held, in a cell of 1.61 nm² by 30 Å, with a dipole correction. Its k-mesh is 2×2 shifted for structures and 3×3 shifted for energies, which are extrapolated from a Gaussian smearing of 0.2 eV. Each energy had a search for lower electronic states. rev-vdW-DF2's also tested for a magnet, and the other methods have spin only where it found one. In a bond or a structure the slab's atoms are marked (s) and the layer's (l), and z is from the slab's highest atom under the layer alone. Atoms count as bonded within 1.22 times the sum of their covalent radii plus 0.1 Å, and hollows of different stacking aren't told apart. Wavenumbers are with the slab held still, so by the reduced mass the stretch of a bond to one of its atoms is too low, by up to about half where that atom is much the lighter. The layer is held still too, so the stretch of a heavy atom's bond to one of its light atoms can be several times too low. The layer's copies are spectators, and whatever the equation names is added to them. Every structure has that same count, which stay whole on the slab but are arranged anew, and its energy is taken against the layer alone, as its own search arranged it, which needn't be the lowest way. What is added can squeeze the spectators into the rest of a small cell, which can cost more than on a wide face at this coverage. Only a metal atom that is added, bare or in a complex, may bond to spectators, and not if one of its ligands is their like. Any other bond to one counts as another species, and so as another step. Whether such a layer would form, or last at a process's temperature, isn't tested here. Each reactant and product is at its lowest found, in a cell of its own with the whole layer.", "the_layer_alone_in_rev-vdW-DF2": {"copies_by_their_bonds": {"C to 1 Ir; O to 1 Ir (×2)": 3, "C to 1 Ir (×2); O to 1 Ir (×2)": 2}}, "search": "The learned potential PET-MAD began 18 scans and 40 guesses with the bonds half made, tried tops in 112 further arrangements of the spectators, and refined the lowest. DFT tried 2 of its lowest paths, and a lower one may exist. Moves between sites, of the spectators too, are taken to be faster than the step.", "known_errors": ["Against 15 barriers of small molecules on Ru, Rh, Ir and NiAl, derived from measurements (three are those of functionals that match molecular beams, one of them RPBE), the mean absolute error was 0.41 eV (46% of the mean size) in rev-vdW-DF2, 0.50 (55%) in r²SCAN+rVV10, 0.35 (39%) in optB88-vdW and 0.16 (18%) in RPBE. On average rev-vdW-DF2 put the 7 from the gas 0.56 eV (77%) too low, the 5 splittings on the surface 0.29 eV (31%) too low and the 3 recombinations 0.28 eV (22%) too high. In rev-vdW-DF2, 29 differences between them of over 0.2 eV (0.87 on average) were 58% off, and 86% had the right sign. So rev-vdW-DF2 missed our pass mark (0.2 eV and 25%, with differences under 50% off and 85% right in sign). RPBE met it. Trends between faces are barely tested. No measured case had a halogen, a precursor or a large ligand, or was on Mo or a silicide.", "That check is of clean faces. Among spectators only two values were checked, water's binding among O on Ru and CO's barrier to burning among O on Rh (with 0.44 of a layer, against the measured 0.5), and the mean absolute error was 0.18 eV (20% of the mean size) in rev-vdW-DF2, 0.33 (37%) in r²SCAN+rVV10, 0.18 (21%) in optB88-vdW and 0.27 (30%) in RPBE. These are too few for a pass.", "A lower arrangement may exist. A fragment that is no step's reactant has seldom had such a start.", "Of 161 random states and tops on covered faces, a search twice as long from another seed found one lower by over 0.1 eV for 29 (18%), by 1.12 eV at most, and only a higher one for 25. It found one for 1 of the 2 that had none.", "In 14 random cases with no spin in the narrower cells, VASP's r²SCAN+rVV10 gave the saddles' heights over their two ends within 0.008 eV of this program's on average (1.0% of their mean size), and 0.04 eV at worst."], "outcome": "The top is a saddle that was converged on DFT's forces, with a negative curvature along its mode. DFT relaxations from its two sides gave the structures before and after it. Those could stop at 0.05 eV/Å, so either may be a shelf and no true minimum.", "top_above_the_reactants_eV": {"covered": {"rev-vdW-DF2": 0.91, "r²SCAN+rVV10": 0.95, "optB88-vdW": 1.0, "RPBE": 1.03, "range": "0.12 eV, 12% of their mean size (0.09 eV without RPBE)"}, "clean": {"rev-vdW-DF2": 0.66, "r²SCAN+rVV10": 0.7, "optB88-vdW": 0.75, "RPBE": 0.69}}, "top_above_the_free_molecule_eV": {"covered": {"r²SCAN+rVV10": 0.23, "optB88-vdW": 0.52, "RPBE": 2.17, "signs": "agree"}, "clean": {"rev-vdW-DF2": -0.12, "r²SCAN+rVV10": -0.3, "optB88-vdW": -0.08, "RPBE": 0.72}}, "top_above_the_products_eV": {"covered": {"rev-vdW-DF2": 0.54, "r²SCAN+rVV10": 0.62, "optB88-vdW": 0.6, "RPBE": 0.56, "range": "0.08 eV, 14% of their mean size (0.08 eV without RPBE)"}, "clean": {"rev-vdW-DF2": 0.91, "r²SCAN+rVV10": 1.06, "optB88-vdW": 0.92, "RPBE": 0.69}}, "reaction_energy_eV": {"covered": {"rev-vdW-DF2": 0.37, "r²SCAN+rVV10": 0.33, "optB88-vdW": 0.4, "RPBE": 0.47, "range": "0.14 eV, 36% of their mean size (0.07 eV without RPBE)", "signs": "agree"}, "clean": {"rev-vdW-DF2": -0.24, "r²SCAN+rVV10": -0.35, "optB88-vdW": -0.18, "RPBE": 0.0}}, "rise_of_the_top_from_the_clean_face_eV": {"r²SCAN+rVV10": 0.53, "optB88-vdW": 0.6, "RPBE": 1.45, "signs": "agree"}, "rates": {"about": "By transition-state theory, at kT/h over the highest in free energy of the top and the two sides, with no tunnelling, diffusion or count of equivalent paths. Where two fragments meet, a constant is per site, and is to be multiplied by both coverages. The adsorbate's atoms vibrate harmonically on a rigid slab, with imaginary modes and those under 50 cm⁻¹ raised to that, which understates the entropy of what is loosely bound. They leave out the layer's own vibrations and the entropy of its arrangements.", "°C": [200, 300, 400], "forward": {"rev-vdW-DF2_zero_point_change_to_the_top_eV": -0.17, "rev-vdW-DF2_prefactor_over_the_top_at_300_°C_per_s": "6.5e+12", "log10_rate_constant_per_s": {"rev-vdW-DF2": [4.8, 6.3, 7.3], "r²SCAN+rVV10": [4.4, 5.9, 7.0], "optB88-vdW": [3.9, 5.5, 6.7], "RPBE": [3.6, 5.3, 6.5], "range": [1.2, 1.0, 0.8], "range_without_RPBE": [0.9, 0.8, 0.6]}}, "backward": {"rev-vdW-DF2_zero_point_change_to_the_top_eV": 0.0, "rev-vdW-DF2_prefactor_over_the_top_at_300_°C_per_s": "2.0e+13", "log10_rate_constant_per_s": {"rev-vdW-DF2": [7.5, 8.6, 9.4], "r²SCAN+rVV10": [6.7, 7.9, 8.7], "optB88-vdW": [6.9, 8.1, 8.9], "RPBE": [7.3, 8.4, 9.2], "range": [0.8, 0.7, 0.7], "range_without_RPBE": [0.8, 0.7, 0.7]}}, "from_the_gas": {"about": "Of an ideal gas that is trapped at every collision, and then either leaves or takes this step, on 15 sites a nm². It assumes a free way to where the path begins, which may be a ready hole in the layer, so the real chance may be orders of magnitude lower.", "collisions_per_site_and_s_at_10_Pa": [12000.0, 11000.0, 10000.0], "log10_chance_per_collision_if_the_way_in_is_free": {"rev-vdW-DF2": [-8.8, -8.0, -7.5], "r²SCAN+rVV10": [-6.7, -6.3, -6.0], "optB88-vdW": [-9.8, -8.9, -8.2], "RPBE": [-27.3, -23.3, -20.5], "range": [20.6, 17.0, 14.5], "range_without_RPBE": [3.1, 2.6, 2.2]}}}, "in_rev-vdW-DF2": {"apart": {"CH3CH2OH*": "O to 1 Ir", "CH3CHOH*": "C to 1 Ir; O to 1 Ir", "H*": "H to 1 Ir"}, "along_the_path": {"before": {"eV_against_the_top_on_the_structures_mesh": -0.85, "parting_C5–H7_Å": 1.11, "bonded": "no bond to the slab"}, "top": {"eV_against_the_top_on_the_structures_mesh": 0.0, "parting_C5–H7_Å": 1.66, "bonded": "C to 1 Ir; H to 1 Ir"}, "after": {"eV_against_the_top_on_the_structures_mesh": -0.5, "parting_C5–H7_Å": 2.4, "bonded": "C to 1 Ir; H to 2 Ir"}}, "at_the_top": {"bonds_to_the_slab_Å": {"C5–Ir(s)": [2.42], "H7–Ir(s)": [1.6]}, "own_bonds_Å": {"C1–H2": 1.1, "C1–H3": 1.1, "C1–H4": 1.09, "C1–C5": 1.51, "C5–H6": 1.1, "C5–O8": 1.38, "O8–H9": 1.0}, "bader_charge_e": 0.11, "bader_charges_e": {"C1": 0.03, "H2": -0.01, "H3": 0.02, "H4": 0.02, "C5": 0.49, "H6": 0.05, "H7": 0.02, "O8": -1.12, "H9": 0.61}, "work_function_eV": {"the_layer_alone": 3.24, "with_it": 3.39}, "wavenumbers_cm-1": "681i 127 137 180 205 245 253 404 470 559 762 887 930 1011 1087 1168 1251 1336 1385 1403 1415 2153 2901 2914 2969 3061 3090", "to_the_nearest_spectators_Å": ["H9–O(l) 1.71", "O8–H(l) 2.17", "H6–H(l) 2.21"], "structure_Å": "C1 0.00 0.00 3.09; H2 -0.67 -0.20 3.95; H3 -0.51 0.69 2.41; H4 0.91 0.48 3.47; C5 0.30 -1.31 2.41; H6 -0.61 -1.82 2.07; H7 1.59 -0.88 1.45; O8 1.09 -2.08 3.23; H9 1.47 -2.86 2.73; Ir(s) 0.87 -1.22 0.06; O(l) 2.53 -3.88 1.84; H(l) 3.06 -1.18 3.36; H(l) -1.69 -2.45 3.90"}}, "notes": ["Some of the clean face's values are from a cell of another width.", "In RPBE the reactant lies above the free molecule at this structure, so barriers and rates from that state mean little there."], "run_times": ["a search for a fragment's layers with the learned potential PET-MAD (276 atoms): 7,503 s on 16 vCPUs (AMD EPYC).", "anneals by molecular dynamics, and relaxations with a learned potential, and not DFT (220 atoms): 168 s on one shared H100.", "relaxations with a learned potential, and not DFT (220 atoms): 5 s on one shared H100.", "rev-vdW-DF2 relaxation of a slab in our DFT code, 5 runs (220 atoms): 433 to 1,259 s each on 16 vCPUs (AMD EPYC).", "a run of our DFT code that needed more memory (220 atoms): 724 s on 32 vCPUs (AMD EPYC).", "rev-vdW-DF2 single point on a slab in our DFT code, with a search for lower electronic states (220 atoms): 925 s on 60 vCPUs (Intel Xeon).", "a search for a fragment's poses with the learned potential PET-MAD (159 atoms): 1,469 s on 16 vCPUs (Intel Xeon).", "a search for a step's saddles with the learned potential PET-MAD, 2 runs (159 to 229 atoms): 2,035 to 4,565 s each on 16 vCPUs (AMD EPYC, Intel Xeon).", "a search for a fragment's poses among spectators with the learned potential PET-MAD (229 atoms): 1,598 s on 16 vCPUs (Intel Xeon).", "rev-vdW-DF2 search for a saddle and its ends in our DFT code, with the learned potential PET-MAD choosing the steps (229 atoms): 3,310 s on 16 vCPUs (Intel Xeon).", "rev-vdW-DF2 single point on a slab in our DFT code, with a search for lower electronic states, 2 runs (220 to 229 atoms): 1,095 to 3,268 s each on 32 vCPUs (Intel Xeon).", "r²SCAN+rVV10 single point on a slab in our DFT code, with a search for lower electronic states, 2 runs (220 to 229 atoms): 532 to 891 s each on 32 vCPUs (AMD EPYC, Intel Xeon).", "optB88-vdW single point on a slab in our DFT code, with a search for lower electronic states, 2 runs (220 to 229 atoms): 173 to 193 s each on 32 vCPUs (AMD EPYC, Intel Xeon).", "RPBE single point on a slab in our DFT code, with a search for lower electronic states, 2 runs (220 to 229 atoms): 128 to 164 s each on 32 vCPUs (AMD EPYC).", "rev-vdW-DF2 single point on a slab in our DFT code, with a search for lower electronic states (220 atoms): 176 s on 16 vCPUs (AMD EPYC).", "rev-vdW-DF2 force constants of an adsorbate by finite differences in our DFT code, 2 runs (229 atoms): 1,734 to 4,081 s each on 16 vCPUs (Intel Xeon)."]}